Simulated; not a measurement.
{"formula": "Hf5S8", "space_group": "R-3m", "property": "surface energy and work function", "of": {"face": "(0 0 0 1)", "termination": "half a plane of Hf, with 4 S at 1.46 Å beneath it as cut"}, "method": {"name": "r²SCAN on a slab", "program": "dft", "known_error": "In our r²SCAN tests, work functions were 0.2 eV too low on average and up to 0.7 (37 faces of 16 crystals), and five elements' mean surface energies within 21% of measurement; compounds' are untested."}, "notes": ["The surface stress is rough: in our test on one face of a metal, it went from 0.8 to 1.9 N/m with the mesh and the thickness.", "The cut leaves half of one plane on each side, and a face that ends in a whole plane can have very different values.", "The cut breaks 6.7 Hf–S (2.55 Å) bonds per nm², for the two new faces together.", "The slab is bare and stoichiometric. A learned potential (PET-OMat) chose its cut and starting positions, from which r²SCAN relaxed it. A reconstruction may have been missed, and no other thickness was tried.", "The values leave out spin–orbit coupling."], "caution": "The crystal's structure or ground state is in some doubt; see the notes after the results.", "values": {"surface_energy_J_per_m2": 0.53, "work_function_eV": 3.55, "tensile_surface_stress_averaged_over_directions_N_per_m": -0.7, "outer_atoms_move_out_from_slab_middle_A": {"Hf": -0.53}}, "structure": {"cell": {"a": 7.187, "c": 17.764}, "sites": [["Hf", "3a", 0, 0, 0], ["Hf", "3b", 0, 0, 0.5], ["Hf", "9d", 0.5, 0, 0.5], ["S", "6c", 0, 0, 0.2479], ["S", "18h", 0.1647, 0.8353, 0.5855]], "relaxed_in": "r²SCAN", "starting_structure": "a guess, made by putting other elements into another crystal's structure, and relaxing or resizing it with learned potentials", "slab": {"atoms": 52, "thickness_A": 11.8, "surface_cell": {"a": 7.19, "b": 12.45, "gamma": 90.0}}}, "ground_state": {"method": "r²SCAN", "program": "dft", "energy_above_hull_meV_per_atom": 0, "magnetic_order": "none"}, "notes_on_the_results": {"notes": ["Another cut of this face gives 0.6 J/m², as the mean of its two sides.", "The remaining notes are on the crystal's structure and ground state.", "Learned potentials relaxed some other structures of this formula and put them higher, and DFT didn't calculate them, so one may still be lower."]}, "run_times": {"this_property": ["The learned potential PET-OMat, first guess at the structure, which DFT may not use (13 atoms): 8 s on 4 vCPUs (AMD EPYC).", "The learned potential PET-OMat, screening and relaxations of candidate slabs, 3 runs (at most 112 atoms): from 81 s (1 face) to 5.0 min (13 faces) on 16 vCPUs (AMD EPYC), summing to 8.1 min.", "r²SCAN relaxation in a fixed cell, 4 runs (cell with vacuum): from 28 s (26 atoms, 36 k-points, 5 steps) to 90 s (39 atoms, 30 k-points, 7 steps) on 16 vCPUs (AMD EPYC), summing to 4.4 min.", "r²SCAN single point, 8 runs: from 24 s (13 atoms, 704 k-points) to 1.9 min (26 atoms, 440 k-points) on 16 vCPUs (AMD EPYC), summing to 8.2 min.", "Together these used 5.5 vCPU-hours.", "These runs were for 4 cuts of its faces together."]}}